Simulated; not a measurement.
{"formula": "CaZnO2", "space_group": "Pna2_1", "property": "point defect", "of": {"defect": "Li on Ca's site"}, "method": {"name": "r²SCAN supercell at one k-point, searched from several starting structures in PBEsol, corrected for its size, and set against HSE06's band edges", "program": "VASP 6.6.1, with our DFT code for the band edges and the permittivity, and pydefect 0.10.1 for the correction", "known_error": "Twenty-four acceptors' levels were 0.26 eV from measured ones on average, and mostly too deep, and localised holes were up to 0.8 eV too deep; formation energies were 0.5 eV off for Schottky and Frenkel pairs, nearly all in halides, and a like calculation of neutral oxygen vacancies was 0.8 eV off."}, "notes": ["Charges from +1 to −1 were calculated, in a supercell of 64 atoms whose images lie 10.3 Å apart. There, at one mean-value k-point, away from Γ, VASP relaxed ten defect structures with PBEsol, and then, with r²SCAN, the best at each charge that the defect held. A relaxation stops, often at its first step in the second functional, once it is predicted to gain under 4 meV more in the first or 8 meV in the second, and that gain is counted. One that runs out of steps may have up to 50 meV left. The size correction (after Kumagai and Oba) uses a static permittivity of 7.2 to 11.1 by axis.", "The remaining notes are on the crystal's structure and ground state.", "The gap in r²SCAN is typically 20 to 30% too narrow, by our tests."], "caution": "Some of these results are doubtful; see the notes after them.", "structure": {"cell": {"a": 6.136, "b": 7.158, "c": 5.151}, "sites": [["Ca", "4a", 0.1047, 0.1218, 0], ["Zn", "4a", 0.0729, 0.6293, 0.019], ["O", "4a", 0.047, 0.6073, 0.4016], ["O", "4a", 0.1031, 0.1405, 0.4508]], "relaxed_in": "r²SCAN", "starting_structure": "a calculated one from the Alexandria database"}, "values": {"host_band_gap_eV": 3.84, "stable_charges": [0, -1], "further_charges_may_be_stable": true, "transition_levels": [{"charges": "0/-1", "above_valence_band_eV": 0.99, "below_conduction_band_eV": 2.85, "kind": "hole localised at the defect"}], "formation_energy_with_fermi_level_at_valence_band_top_eV": {"+1": 1.36, "0": 0.98, "-1": 1.97}, "formation_energy_with_fermi_level_in_mid_gap_eV": 0.05, "growth_for_these_energies": {"favours_the_defect": "most", "chemical_potentials_from_elements_at_0_K_eV": {"Li": -2.47, "Ca": -5.34}, "in_equilibrium_with": ["the phases into which the crystal would decompose, in its place", "O₂ gas at 1000 K and 1 bar", "solid CaO from the Materials Project", "solid ZnO from the Materials Project", "solid Li₁₀Zn₄O₉ from the Materials Project"]}, "unpaired_electrons": {"0": 1, "-1": 0}, "capture_of_a_carrier": {"charge_before": 0, "captures": "electron", "zero_phonon_line_eV": 2.85, "relaxation_energy_eV": 0.67, "mean_phonon_energy_meV": 60, "huang_rhys_factor": 11.1, "classical_barrier_to_nonradiative_capture_eV": 1.78, "emission_peak_if_radiative_eV": 2.18, "emission_width_at_300_K_eV": 0.52}}, "ground_state": {"method": "r²SCAN", "program": "our DFT code", "energy_above_hull_meV_per_atom": 91, "magnetic_order": "none"}, "notes_on_the_results": {"notes": ["Aligned by the mean electrostatic potential, HSE06's valence-band top lies 0.80 eV below r²SCAN's, and its conduction-band bottom 0.34 eV above r²SCAN's, whose gap is 2.71 eV with the supercell's settings. Unless it is said below, a deep level stays put while those edges move, so its depth changes by that edge's shift.", "At the level (0/−1) the hole is localised on and around one O (one with 1 Ca, 1 Li and 2 Zn neighbours). Its energy is taken from the orbital that it empties, in the distorted cell with that orbital filled, since r²SCAN would spread it out, and moves with the valence-band top from r²SCAN to HSE06. It isn't known whether the defect can turn positive, since no starting structure put a second hole into the first one's distortion.", "At a charge of −1, it has 3 O at 1.96 to 2.08 Å, where Ca had 4 O at 2.20 to 2.33 Å (of which 1 O is now 2.56 Å away), and lies 0.4 Å off the site. At a charge of 0 the defect has the localised hole. 42% of its orbital is on one O, with 21% on one Zn and 16% in all on two more O nearby. The first O's 2 bonds to Zn, of 1.93 to 1.96 Å, change by between −0.01 and +0.04 Å, its bond to Li, of 1.96 Å, lengthens by 0.12 Å, and its bond to Ca, of 2.22 Å, lengthens by 0.11 Å.", "At a charge of +1 it or the atoms near it can rearrange, but the best such structure that was found misses being stable by 0.39 eV where it comes nearest: it has 4 O at 1.95 to 2.32 Å, where Ca had 4 O at 2.20 to 2.33 Å, and lies 0.3 Å off the site, and one O atom has moved 2.0 Å off its site, and two O have formed a bond of 1.53 Å.", "These energies put the crystal 91 meV per atom above its competing phases of other formulas, so it is taken as level with them, which narrows the chemical potentials' range or fixes them.", "At a charge of 0 the defect can capture an electron from the conduction-band bottom, which frees 2.85 eV. The atoms then move, by 1.6 amu^½ Å in mass-weighted distance, and give 0.67 eV to phonons, so the emission peaks at 2.18 eV. Of that relaxation, 0.31 eV is the correction for the cell's size, mostly for the ions' polarisation beyond it. The motion and its forces are only those within the cell. By the forces that set off that motion, the phonons' mean energy is 60 meV, and so the Huang–Rhys factor is 11. That makes the band 0.47 eV wide at half its height in the cold, and 0.52 eV at 300 K. The two states' parabolas cross 1.8 eV up, which is the classical barrier to capture without light. Any error in HSE06's gap passes into these energies. Stiff modes rule the phonons' mean energy, so the Huang–Rhys factor is a lower bound. In our tests in GaN, this method's emission peaks were 0.15 to 0.9 eV too low.", "By this method a hole also traps itself in the perfect crystal, by 0.40 eV, so no more than the rest of its depth binds it to the defect.", "O₂ is taken as no richer than at 1000 K and 1 bar, and all else is at 0 K. With the Fermi level less than 1.87 eV below the conduction-band bottom its energy is below zero, so it would form until it had pushed the Fermi level back. No growth is in equilibrium with so unstable a crystal. Its own atoms' chemical potentials are on average 0.09 eV higher than those that are used, and one element's may be many times that, which would shift the formation energies, but not the levels.", "Only the nearest neighbours are listed, so longer bonds may be left out. HSE06 often makes so wide a gap too narrow, by a few tenths of an eV or, in the widest, by over 2 eV, so levels may lie further from one edge or both than is given, and one just inside the true gap may be missed. The edges' error also passes into the formation energies of charged states, and of those with a shallow or localised carrier.", "The remaining notes are on the crystal's structure and ground state.", "Another structure of this formula, one built by analogy with a form of SrZnO₂, in space group Pnma, lies 57 meV per atom below the crystal."]}, "run_times": {"this_property": ["Our DFT code, r²SCAN single point (16 atoms, 48 k-points): 12 s on 4 vCPUs (AMD EPYC).", "Our DFT code, HSE06 single point with band energies (16 atoms, 54 k-points, bands at 1 k-point): 81 s on 16 vCPUs (AMD EPYC).", "Our DFT code, r²SCAN single point with band energies (16 atoms, 96 k-points, bands at 4 k-points): 17 s on 4 vCPUs (AMD EPYC).", "Our DFT code, r²SCAN DFPT Γ-point phonons, permittivity and Born charges with their ground state (16 atoms, 72 k-points, further k-points of its own for the field's response): 51 s on 16 vCPUs (AMD EPYC).", "pydefect, finite-size charge corrections, 18 runs: 2 to 4 s each on 4 vCPUs, summing to 40 s.", "Its runs, timed or not, include those on the perfect crystal, and any on an element, but not those behind its hull of competing phases."]}}